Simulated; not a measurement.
{"formula": "AgZn2Al2", "space_group": "R-3m", "property": "optical response and colour of a metal", "method": {"name": "r²SCAN", "program": "dft", "known_error": "In our tests on 21 metals, its reflectance near 633 nm missed the measured one by 4 percentage points in the median, but by 19 to 28 in copper, TiN and AuAl₂, and in an earlier test by 38 in VN."}, "notes": ["The spectrum is that of independent particles, without local fields or spin–orbit coupling. The free electrons' damping isn't calculated, but taken as 0.1 eV. The transitions between bands are smeared by 0.1 eV, and their lifetimes, which would smooth peaks and dips, are left out.", "A reflectance is a flat surface's at normal incidence, and the colour is that of its mirror reflection in daylight. They and ε are means over polarisations. The film is free-standing and has that mean ε, and the sunlight is AM1.5G. The sphere is far smaller than the wavelength, and a value for a range is a mean over photon energy.", "r²SCAN puts the filled d bands of Ag too high, so any transitions from them begin too low, in a true metal by some tenths of an eV.", "The lowest plasmon is taken as the first energy at which ε₁ rises through zero with an ε₂ under 2, or under 5 if that zero is sharp. The strongest peak of energy loss can lie far higher. Over 8 eV ε₁ often grazes zero, so the plasmon can be many eV wide, and another zero could have counted. Its energy hasn't been tested against measurement."], "values": {"unscreened_plasma_energy_of_free_electrons_eV": 7.7, "least_unscreened_plasma_energy_over_polarisations_eV": 7.53, "polarisation_of_plasmon_and_onset": "none, as they are those of the mean ε", "lowest_plasmon_eV": 12.85, "interband_onset_eV": null, "reflectance_percent": {"450 nm": 83, "550 nm": 83, "633 nm": 85, "650 nm": 85}, "permittivity_at_633_nm": {"ε1": -40, "ε2": 26}, "interband_ε2": {"0.5 eV": 78, "0.75 eV": 129, "1 eV": 111, "1.25 eV": 90, "1.5 eV": 54, "2 eV": 24, "3 eV": 9.5, "5 eV": 2.0}, "plasmonic_quality_−ε1/ε2_at_633_nm": 1.6, "colour_CIELAB": {"L*": 93, "a*": 1, "b*": 0, "C*": 1}, "sunlight_absorbed_by_an_opaque_piece_percent": 16, "daylight_through_a_10_nm_film_percent": 11, "width_of_hyperbolic_range_eV": 0.0, "absorption_of_a_small_sphere_in_water_um2_per_um3": {"400 to 700 nm": 5.0, "700 to 1350 nm": 1.3}, "mean_interband_ε2_from_800_to_2500_nm": 98}, "structure": {"cell": {"a": 2.862, "c": 32.925}, "sites": [["Ag", "3a", 0, 0, 0], ["Zn", "6c", 0, 0, 0.4], ["Al", "6c", 0, 0, 0.1321]], "relaxed_in": "r²SCAN", "starting_structure": "a calculated one from the Alexandria database"}, "ground_state": {"method": "r²SCAN", "program": "dft", "energy_above_hull_meV_per_atom": 27, "magnetic_order": "none"}, "notes_on_the_results": {"notes": ["The free electrons' plasma energy is 7.70 eV (7.5 across c and 8.0 along c). With the transitions between bands, the lowest plasmon lies at 12.85 eV, where the mean ε₁ rises through zero and ε₂, with the free electrons' part, is 0.72.", "Up to 8 eV, the mean ε₂ of the transitions between bands has a local peak of 132 at 0.8 eV. It is already over 1 at 0.3 eV, the lowest energy that is looked at, so no onset is given. A clear window, in which it stays under 1 just above the plasmon, is looked for only where the plasmon lies under 5 eV.", "At 633 nm, depending on the polarisation, it reflects 88% across c and 79% along c, a contrast of 10 points by the unrounded values.", "The absorption of a small sphere of it in water has no strong, clear peak between 0.5 and 5 eV, but rises to 95 μm² per μm³ by 5 eV. The sphere's plasmon needs ε₁ near −3.5 and a small ε₂."]}, "run_times": {"this_property": ["r²SCAN single point with independent-particle optics (5 atoms, 1,024 k-points, 51 bands, k·p interpolation between the k-points): 39 s on 4 vCPUs (AMD EPYC)."]}}